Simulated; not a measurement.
{"property": "binding energies and charge levels of a defect pair", "host": "rock-salt MgO", "formula": "MgO", "space_group": "Fm-3m", "defect": "a vacancy of O next to an interstitial H", "symbol": "v_O–H_i", "method": "The defects' values and the gaps are calculated by DFT, and not measured. The main ones are the hybrid HSE06's, with PBE0's and r²SCAN's beside them where those were obtained. The program is the DFT code, a plane-wave PAW code, at 420 eV, with one mean-value k-point in each supercell. In every functional the cell is held at r²SCAN's lattice, and the host's sites and the distances between them are r²SCAN's. At each charge r²SCAN relaxed many starts in the small cell (sites, bonds made or broken, spins and random moves), and the best of those in the main cell. HSE06 then relaxed the best few at the charges that might be stable, with further starts where a carrier might settle on one atom. PBE0, whose gap is wider, relaxed HSE06's lowest states again. Charged cells have Kumagai and Oba's correction (Phys. Rev. B 89, 195205), by our own code, with the static permittivity. Band edges are the perfect crystal's in the same functional, a hybrid's from a coarse mesh plus r²SCAN's change to a fine one, and they aren't shifted to the measured gap. As a check of the size, r²SCAN's lowest structures were relaxed again in the large cell. There is no spin–orbit coupling, dispersion term or vibrational energy. Each run's spin is collinear and fixed. Open shells with no net spin were tried only on dangling bonds in a covalent crystal, or where some moments had turned over by themselves. Holes on separate anions were mostly tried only with parallel spins, so their net spin is undecided.", "known_error": "Against 60 measured levels of pairs, most of them in Si and none a deep one in an oxide, this method's HSE06 missed by 0.09 eV on average and by at most 0.42, so close levels or spins may be in the wrong order, and 14 of the 60 came out metastable or at or beyond a band's edge. Against 18 measured binding energies HSE06 missed by 0.21 eV on average and by at most 0.74, nearly always binding too strongly. Other functionals' values weren't checked against measurements. Levels in wide-gap oxides and nitrides are probably less sure, since they move with the share of exact exchange. The large cell moved about 95% of r²SCAN's levels and bindings by 0.09 eV or less, though it tends to move a layered host's further. Searching 61 defects again, with three times the random moves, found a lower state in HSE06 for 5 of them, by 0.2 to 0.5 eV, and at 7 of 183 stable charges.", "definitions": "The two parts are nearest neighbours of their kinds of site, and an interstitial lies beside its partner or on an atom beside it. A binding energy is the separate parts' energy less the pair's, so it's positive where they attract. At a fixed charge the parts share it in the cheapest way that their counted states allow, which may leave a hole (h⁺) or an electron (e⁻) to the crystal. At a given Fermi level each has its own stable charge, and electrons come and go at that level. A neutral defect is the lowest of its neutral state and its charged ones with their carriers given to the crystal, at the band's edge or self-trapped. Each charge has the lowest sites, shape and spin that were found for it, so a level may join states on unlike sites. Levels are thermodynamic. Stable charges, structures and unlabelled values are HSE06's. A level at or just beyond an edge is of a localised state, and may lie inside the real gap, above all where HSE06's is too narrow. Another functional's values are for the same charges, from its own valence band, and may lie outside its own gap. They're left out where no such state was obtained in it, or its lowest isn't counted. A state isn't counted if a carrier has over 30% of its weight spread on the far half of the atoms, so shallow, hydrogen-like levels are missing, and such a donor or acceptor shows as charged across the gap. Nor is one in which the host breaks down at an extreme charge, by joining its anions with more holes than the parts bring or by further atoms leaving their sites, though most that have a milder charge's shape do count, as do most pairs with v_O at +2. Such states weren't searched in full. A state's energy is its cell's less the perfect cell's, with its electrons exchanged at the valence band's top and no reservoir for its atoms. Its nearest atoms are in Å from its middle. An atom's moment is the spin in its share of the cell, which can be a neighbour's dangling bond's. A small v is a vacancy.", "band_gap_eV": {"HSE06": 6.54, "PBE0": 7.28, "r2SCAN": 5.68}, "binding_energies": {"at_fixed_charge": [{"reaction": "v_O(+2) + H_i(+1) → v_O–H_i(+3)", "binding_eV": {"HSE06": -0.74, "PBE0": -0.75, "r2SCAN": -0.76, "r2SCAN_in_the_large_cell": -0.73}}, {"reaction": "v_O(0) + H_i(+1) → v_O–H_i(+1)", "binding_eV": {"HSE06": 3.99, "PBE0": 3.99, "r2SCAN": 4.23, "r2SCAN_in_the_large_cell": 4.23}}], "by_fermi_level_in_HSE06": [{"fermi_level": "the valence band's top", "reaction": "v_O(+2) + H_i(+1) → v_O–H_i(+3)", "binding_eV": {"HSE06": -0.74}}, {"fermi_level": "mid-gap", "reaction": "v_O(+1) + H_i(+1) + e⁻ → v_O–H_i(+1)", "binding_eV": {"HSE06": 3.48}}, {"fermi_level": "the conduction band's bottom", "reaction": "v_O(0) + H_i(-1) → v_O–H_i(+1) + 2 e⁻", "binding_eV": {"HSE06": 0.6}}], "between_neutral_defects_in_HSE06": {"binding_eV": {"HSE06": 2.97}, "with_their_carriers_in_the_crystal": ["v_O–H_i(+1)"]}}, "stable_charges_in_HSE06": [3, 1], "charge_transition_levels": [{"transition": "(+3/+1)", "above_valence_band_eV": {"HSE06": 0.8, "PBE0": 1.18, "r2SCAN": -0.08, "r2SCAN_in_the_large_cell": -0.04}, "below_conduction_band_in_HSE06_eV": 5.74}], "levels_of_metastable_charges_between": [{"transition": "(+3/+2)", "above_valence_band_eV": {"HSE06": 2.21, "r2SCAN": 1.37}, "below_conduction_band_in_HSE06_eV": 4.33}], "levels_at_or_just_beyond_an_edge_in_HSE06": [{"transition": "(+1/-1)", "above_valence_band_eV": {"HSE06": 6.53, "PBE0": 6.92, "r2SCAN": 5.82, "r2SCAN_in_the_large_cell": 5.81}, "below_conduction_band_in_HSE06_eV": 0.01, "below_conduction_band_in_PBE0_eV": 0.36}], "parts_alone": {"v_O": {"stable_charges_in_HSE06": [2, 1, 0], "charge_transition_levels": [{"transition": "(+2/+1)", "above_valence_band_eV": {"HSE06": 2.56, "PBE0": 2.93, "r2SCAN": 1.76, "r2SCAN_in_the_large_cell": 1.79}, "below_conduction_band_in_HSE06_eV": 3.98}, {"transition": "(+1/0)", "above_valence_band_eV": {"HSE06": 3.78, "PBE0": 4.15, "r2SCAN": 3.08, "r2SCAN_in_the_large_cell": 3.1}, "below_conduction_band_in_HSE06_eV": 2.76}]}, "H_i": {"stable_charges_in_HSE06": [1, -1], "charge_transition_levels": [{"transition": "(+1/-1)", "above_valence_band_eV": {"HSE06": 4.84, "PBE0": 5.23, "r2SCAN": 4.03, "r2SCAN_in_the_large_cell": 4.02}, "below_conduction_band_in_HSE06_eV": 1.7}], "levels_of_metastable_charges_between": [{"transition": "(+1/0)", "above_valence_band_eV": {"HSE06": 5.52, "r2SCAN": 4.54}, "below_conduction_band_in_HSE06_eV": 1.02}, {"transition": "(0/-1)", "above_valence_band_eV": {"HSE06": 4.17, "r2SCAN": 3.51}, "below_conduction_band_in_HSE06_eV": 2.37}]}}, "states": [{"method": "HSE06", "charge": 3, "stable_for_fermi_levels_eV": [0.0, 0.8], "net_spin_μB": 0, "structure": "One H lies between the sites, with 1 O at 0.97 Å. A 6-fold site of O is empty, 3.72 Å from the H.", "energy_eV": {"HSE06": 548.727}, "of_which_Kumagai_Oba_correction_eV": 1.498, "nearest_atoms": ["H -0.26 1.30 -1.30", "O 0.29 0.74 -0.74", "Mg -2.02 0.75 -0.74", "Mg 0.32 0.77 -3.12", "Mg 0.32 3.12 -0.77", "O -1.78 0.79 -2.84", "O -1.78 2.85 -0.78", "O 0.28 2.85 -2.85", "Mg 2.56 -1.30 1.30", "Mg -2.04 -1.32 1.32", "Mg 0.26 -1.30 3.61", "Mg 0.26 -3.61 1.31", "Mg 0.25 -1.38 -1.03", "Mg 0.25 1.03 1.38", "Mg -1.82 2.89 -2.89", "Mg 2.42 0.81 -0.81", "O 2.27 -1.28 -0.74", "O 2.27 0.75 1.28", "O -1.77 -1.29 -0.73", "O -1.77 0.74 1.30", "O 2.30 -1.30 3.35", "O -1.79 -1.30 3.35", "O 2.31 -3.35 1.30", "O 0.26 -3.35 3.35", "O -1.79 -3.35 1.30", "O 0.26 0.76 3.37"]}, {"method": "HSE06", "charge": 2, "stable_for_fermi_levels_eV": null, "net_spin_μB": 1, "structure": "One H lies between the sites, with 1 O at 0.97 Å. A 6-fold site of O is empty, 3.77 Å from the H. Its largest moments, in μB, are 0.13 on Mg, 0.13 on Mg, 0.12 on Mg, 0.12 on Mg, 0.12 on Mg and 0.12 on Mg.", "energy_eV": {"HSE06": 550.936}, "of_which_Kumagai_Oba_correction_eV": 0.647}, {"method": "HSE06", "charge": 1, "stable_for_fermi_levels_eV": [0.8, 6.53], "net_spin_μB": 0, "structure": "One H lies on a 6-fold site of O, with 6 Mg at 2.20 Å.", "energy_eV": {"HSE06": 550.334}, "of_which_Kumagai_Oba_correction_eV": 0.145, "nearest_atoms": ["H 0.00 0.00 0.00", "Mg 0.00 0.00 -2.20", "Mg -2.20 0.00 0.00", "Mg 2.20 0.00 0.00", "Mg 0.00 0.00 2.20", "Mg 0.00 -2.20 0.00", "Mg 0.00 2.20 0.00", "O 2.08 0.00 -2.08", "O -2.08 0.00 2.08", "O 2.08 0.00 2.08", "O -2.08 0.00 -2.08", "O 2.08 -2.08 0.00", "O -2.08 2.08 0.00", "O 0.00 -2.08 -2.08", "O 2.08 2.08 0.00", "O 0.00 2.08 -2.08", "O 0.00 -2.08 2.08", "O -2.08 -2.08 0.00", "O 0.00 2.08 2.08"]}, {"method": "HSE06", "charge": 0, "stable_for_fermi_levels_eV": null, "net_spin_μB": 1, "structure": "One H lies between the sites, with 3 Mg at 1.87 Å. A 6-fold site of O is empty, 0.64 Å from the H. Its largest moments, in μB, are 0.21 on H, 0.16 on Mg, 0.15 on Mg and 0.15 on Mg.", "energy_eV": {"HSE06": 556.944}, "of_which_Kumagai_Oba_correction_eV": 0}, {"method": "HSE06", "charge": -1, "stable_for_fermi_levels_eV": null, "net_spin_μB": 0, "structure": "One H lies between the sites, with 4 Mg at 1.74 to 2.05 Å. A 6-fold site of O is empty, 1.48 Å from the H.", "energy_eV": {"HSE06": 563.4}, "of_which_Kumagai_Oba_correction_eV": 0.218}], "search": {"charges_tried": [-3, -2, -1, 0, 1, 2, 3], "r2SCAN_relaxations_in_the_small_cell": 364, "r2SCAN_relaxations_in_the_main_cell": 27, "HSE06_relaxations": 9}, "host_crystal": {"lattice": "relaxed in r²SCAN", "primitive_cell_Å": ["2.1022 -2.1022 0.0000", "-2.1022 0.0000 -2.1022", "2.1022 2.1022 0.0000"], "atoms_Å": ["Mg 0.0000 0.0000 0.0000", "O 2.1022 0.0000 0.0000"], "static_permittivity_in_r2SCAN_xx_yy_zz": [9.8, 9.8, 9.8], "supercells": {"small": {"atoms": 78, "nearest_image_Å": 9.9}, "main": {"atoms": 160, "nearest_image_Å": 12.6, "matrix": [[1, 4, 5], [-1, -2, 3], [3, -2, -1]], "k_point": [0.23, -0.23, -0.25]}, "large": {"atoms": 350, "nearest_image_Å": 16}}}, "notes_on_the_results": {"notes_with_values_in_HSE06_unless_they_name_another_method": ["v_O–H_i(+1) is simply that atom on the vacancy's site."]}, "run_times": ["search of many r²SCAN relaxations, four at a time, in the small cell, 12 runs (77 to 79 atoms): 336 to 1,181 s each on 16 vCPUs (AMD EPYC, Intel Xeon).", "r²SCAN relaxation, in the main cell, 28 runs: 42 to 247 s each on 8 vCPUs (AMD EPYC, Intel Xeon).", "HSE06 band edges, in the primitive cell (2 atoms): 10 s on 32 vCPUs (AMD EPYC).", "r²SCAN band edges, in the primitive cell, 2 runs (2 atoms): 6 to 21 s each on 32 vCPUs (AMD EPYC).", "HSE06 relaxation, in the main cell, 10 runs: 5 to 12 s each on one H100.", "r²SCAN relaxation, in the large cell, 4 runs: 6 s each on one H100.", "PBE0 relaxation, in the main cell, 4 runs: 5 s each on one H100.", "PBE0 band edges, in the primitive cell (2 atoms): 7 s on 32 vCPUs (AMD EPYC)."]}